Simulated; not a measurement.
{"formula": "MgCu2Au2", "space_group": "C2/m", "property": "Bader charges", "method": {"name": "r²SCAN, with Bader's analysis of the density", "program": "our DFT code", "known_error": "In our tests on over 100 crystals, our DFT code's and VASP's mean charges of an element differed by 0.01 e in the median, and by about 0.3 e at most, in perchlorates, where our DFT code's match a calculation with all the electrons."}, "notes": ["A Bader charge is not an oxidation state: in a salt it's usually smaller, and in an alloy it also counts how the atoms share the space.", "Our own script averages the atoms' charges, and gives any maximum of the density on a bond between two like atoms of a non-metal or metalloid to those atoms.", "Electrons between the atoms, as in an electride, count as an atom's unless the density has a maximum there.", "The values leave out spin–orbit coupling."], "values": {"mean_charges_e": {"Mg": 1.63, "Cu": 0.03, "Au": -0.84}, "mean_basin_volumes_Å3": {"Mg": 5.4, "Cu": 13.5, "Au": 21.5}}, "structure": {"cell": {"a": 8.643, "b": 3.965, "c": 6.119, "beta": 134.12}, "sites": [["Mg", "2a", 0, 0, 0], ["Cu", "4i", 0.4042, 0, 0.5943], ["Au", "4i", 0.2092, 0, 0.7926]], "relaxed_in": "r²SCAN", "starting_structure": "a calculated one from the Alexandria database"}, "ground_state": {"method": "r²SCAN", "program": "our DFT code", "energy_above_hull_meV_per_atom": 59, "magnetic_order": "none"}, "repeats": [{"of": "Bader's analysis", "report": ["The program critic2 divided VASP's r²SCAN density of our DFT code's structure among the atoms by Bader's method.", "Bader charges, in e, as each element's mean: Mg +1.58, Cu +0.02 and Au −0.81."]}], "run_times": {"this_property": ["Our DFT code, r²SCAN single point with Bader charges (5 atoms, 1,215 k-points): 32 s on 4 vCPUs (AMD EPYC)."]}}